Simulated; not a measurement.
{"formula": "Sr2CaP4", "space_group": "Fdd2", "property": "orbital make-up of the electronic states", "method": {"name": "r²SCAN+rVV10, with Löwdin's projections of the states", "program": "our DFT code", "known_error": "In our tests on 61 crystals, our DFT code and VASP agreed within 0.05 eV on a centre and 1 point on a share nine times in ten, but another choice of orbitals often changes a share by 10 to 60% of itself, and typically moves a centre by 0.1 eV, or by 0.3 for an early metal's d and 0.7 for a metal's p."}, "notes": ["Our DFT code projects the states on free atoms' orbitals, made orthogonal by Löwdin's method, and our own script averages over energy, so counts and shares are approximate.", "A shell's centre is the mean energy of the middle 80% of its filled states, over all its element's atoms, and its marks are the means around their 10% and 90% points. Its count includes its share of the bonds, so a formally empty shell has one too.", "Energies are from the valence-band top, and states are counted down to −17 eV. A shell may have gaps between its marks, so its centre is a mean and needn't be a level. Weight in a distant band can pull a mark far out, and the centre too.", "The shares of the highest filled and the lowest empty state are means over any states that are degenerate with them. Those within 0.3 eV can differ, since a flatter band nearby can outweigh that state.", "The rest of the states lies in shells that aren't named, such as most elements' outer s, or in no orbital, as between the atoms. Most metals' empty p shells aren't projected on, so their neighbours' counts and shares take in part of that weight.", "The empty d shells of Sr and Ca are projected on for the shares, and not for the counts.", "The d shells of Sr and Ca are wide enough to take in part of the neighbours' states, so their weight in the filled states can be too high."], "caution": "The crystal's structure or ground state is in some doubt; see the notes after the results.", "structure": {"cell": {"a": 14.197, "b": 17.255, "c": 5.632}, "sites": [["Sr", "16b", 0.0023, 0.1688, 0], ["Ca", "8a", 0, 0, 0.4885], ["P", "16b", 0.0799, 0.4991, 0.4914], ["P", "16b", 0.0958, 0.1724, 0.5006]], "relaxed_in": "r²SCAN+rVV10", "starting_structure": "a calculated one, made by putting other elements into a structure from the Materials Project or the Crystallography Open Database and relaxing it with the learned potential PET-OMat"}, "values": {"filled_shells": {"P 3p": {"electrons_per_atom": 4.2, "centre_eV": -2.43, "lower_mark_eV": -6.1, "upper_mark_eV": -0.5}}, "shares_within_0.3_eV_of_the_valence_band_top_percent": {"P 3p": 74, "Sr 4d": 15, "Ca 3d": 4, "the rest": 7}, "shares_within_0.3_eV_of_the_conduction_band_bottom_percent": {"Sr 4d": 36, "P 3p": 29, "Ca 3d": 19, "the rest": 16}, "shares_of_the_highest_filled_state_percent": {"P 3p": 79, "Sr 4d": 11, "Ca 3d": 4, "the rest": 5}, "shares_of_the_lowest_empty_state_percent": {"Sr 4d": 34, "P 3p": 29, "Ca 3d": 22, "the rest": 14}}, "ground_state": {"method": "r²SCAN+rVV10", "program": "our DFT code", "energy_above_hull_meV_per_atom": 14, "magnetic_order": "none"}, "notes_on_the_results": {"notes": ["The remaining notes are on the crystal's structure and ground state.", "At its size, the gap in r²SCAN+rVV10 is typically 20 to 40% too narrow, by our tests, and can be under half the real one."]}, "run_times": {"this_property": ["Our DFT code, r²SCAN+rVV10 single point with density of states, 2 runs (14 atoms, 5×5×5 k-mesh, 11×11×11 k-mesh for the density of states): 67 to 71 s each on 16 vCPUs (AMD EPYC).", "Of these, the runs added for the analysis of the shells (methods run: r²SCAN+rVV10) used 19 vCPU-minutes.", "Of these, the runs added for the analysis of the band edges (methods run: r²SCAN+rVV10) used 18 vCPU-minutes.", "A calculation may also rest on runs that weren't added for it."]}}